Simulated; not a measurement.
{"material": "amorphous Ti₀.₅Y₀.₅O₁.₂₇N₀.₃₂ on monolayer MoS₂", "family": "amorphous insulators on monolayer channels", "design": {"channel": "MoS2", "host": "Y", "guest": "Ti", "share": 0.5, "nitrogen": 0.2}, "what": "one periodic stack of amorphous Ti₀.₅Y₀.₅O₁.₂₇N₀.₃₂ and monolayer MoS₂, with two interfaces", "formula": "Mo12Ti22Y22H8N14O60S24", "method": "A stack is periodic, with one perfect trigonal prismatic sheet of 12 formula units between the two faces of a film of the insulator. The film was melted and quenched alone by the learned potential PET-MAD, with every mass set to 25 u, and four hydrogens on each face, which extra anions balance (two H₂O in an oxide). Restraints kept it within 21 Å, the anions apart, and each hydrogen on an anion near its face. That potential, with D3's dispersion, laid the sheet on the film and set the stack's height. Then r²SCAN+rVV10 relaxed its atoms for up to about eight steps at Γ, and r²SCAN at one other k-point lined up the sheet and the film's middle by the potentials at their atoms. The insulator's edges are medians over 6 cells of the glass alone, which PET-MAD quenched and r²SCAN relaxed. They are from PBE0 with 1/ε∞ of exact exchange, in one snapshot of PET-MAD's zero-point and 300 K vibrations. The sheet is cut from the 2H crystal, as r²SCAN+rVV10 relaxes that. Its edges are the free sheet's in HSE06, each moved as spin–orbit coupling moves r²SCAN's. The code is our DFT code, but for the crystal, the spin–orbit shifts and the glass's ε∞, which are VASP's.", "check_against_measurements": {"summary": "This method failed its check, against 20 barriers for holes by photoemission on MoS₂ and WS₂ of one or more layers. A change of insulator was 1.31 eV off (root mean square), where 0.5 was allowed and predicting no change gives 1.28. The values were 1.0 eV off, and the worst, one each of TiO₂ and ZnO, 2.5 eV. Three changes of channel on silica were 0.95 eV off, against 0.57. Six conduction edges by internal photoemission were from 0.4 eV too low to 1.4 eV too high. These figures are from before hydrogen was tethered to the anions in the melt. The channel's gap, which the barrier for electrons subtracts, is unchecked, as are the density, the permittivity and the bonds.", "properties": {}}, "caveats": ["The barriers rest on the dipoles of the film's faces, which the potential and the assumed amount of hydrogen set, and the standard errors leave that out. The potential feels no long-range field, and nothing keeps a film unpolarised. So a stack's barriers are for the film's middle, between faces whose own can differ by 2 eV. An insulator that is grown on a sheet may meet it quite differently, and its screening of the sheet's gap isn't included.", "A stack has a gap if r²SCAN gives it over 0.3 eV at its one k-point. The others are averaged in, and the mean is unsound if they are the majority.", "By our own rule, a cell is partly crystallised if its cations' strongest Bragg peak is over half a perfect crystal's. Glassy ones have 0.15 to 0.4 of it, and some lie between.", "The hybrid's gaps of these glasses can miss those of real films by about 2 eV either way. Silica's is 9.9 eV against a measured 8.9 (Afanas'ev and Stesmans, 2000).", "The quick quench leaves defects in some films, such as molecules of water, or silicon with under four anions."], "against_photoemission": "This very pair wasn't compared. In the check's TiO₂ on monolayer MoS₂, the barrier for holes is within 0.1 eV of one group's measured value. In the check's TiO₂ on multilayer MoS₂, the barrier for holes is 2.49 eV above one group's measured value. Those two groups' measurements conflict by about 2.5 eV, once the calculated change with thickness is allowed for. Nitrogen moves the valence edge, and this design may miss by another amount.", "this_stack": {"electron_barrier_ev": 2.197, "hole_barrier_ev": -0.041, "r2scan_gap_at_one_k_point_ev": 1.104}, "mean_of_all_stacks": {"electron_barrier_ev": 2.065, "hole_barrier_ev": 0.09, "percent_with_a_gap": 100.0}, "partly_crystallised": false, "strongest_bragg_peak_of_the_cations": 0.247, "closest_pair_across_without_hydrogen": {"atoms": "S–O", "angstrom": 2.86}, "hydrogens_on_no_anion": 0, "oxygens_with_two_or_more_hydrogens": 0, "quench_ps": 13.8, "structure_from_learned_potential": {"lattice_angstrom": [[11.0, 0.0, 0.0], [-5.5, 9.526, 0.0], [0.0, 0.0, 23.665]], "sites_fractional": [["Mo", 0.1565, 0.642, 0.0711], ["S", 0.8231, 0.3089, 0.0058], ["S", 0.8225, 0.3103, 0.1375], ["Mo", 0.323, 0.9763, 0.0708], ["S", 0.9898, 0.6412, 0.0052], ["S", 0.9886, 0.6428, 0.136], ["Mo", 0.158, 0.1432, 0.072], ["S", 0.8213, 0.8084, 0.0048], ["S", 0.8256, 0.807, 0.1343], ["Mo", 0.3215, 0.4741, 0.072], ["S", 0.9891, 0.1425, 0.0079], ["S", 0.9893, 0.1426, 0.1373], ["Mo", 0.4884, 0.8087, 0.0713], ["S", 0.1567, 0.4746, 0.006], ["S", 0.1562, 0.4768, 0.1376], ["Mo", 0.4895, 0.3094, 0.0722], ["S", 0.1575, 0.9784, 0.0049], ["S", 0.1561, 0.9748, 0.1365], ["Mo", 0.6548, 0.6403, 0.0711], ["S", 0.3239, 0.3097, 0.0064], ["S", 0.3231, 0.3099, 0.1381], ["Mo", 0.8214, 0.9748, 0.0715], ["S", 0.488, 0.6402, 0.0063], ["S", 0.4875, 0.6412, 0.137], ["Mo", 0.6566, 0.1432, 0.0716], ["S", 0.3228, 0.8089, 0.005], ["S", 0.3216, 0.8096, 0.1367], ["Mo", 0.8216, 0.4749, 0.071], ["S", 0.491, 0.1444, 0.0059], ["S", 0.4894, 0.1424, 0.1369], ["Mo", 0.9914, 0.8097, 0.0695], ["S", 0.6545, 0.4743, 0.0057], ["S", 0.6574, 0.477, 0.1378], ["Mo", 0.9895, 0.3106, 0.0722], ["S", 0.6559, 0.9763, 0.0059], ["S", 0.6553, 0.9755, 0.1371], ["O", 0.5284, 0.7207, 0.3692], ["Ti", 0.4942, 0.6601, 0.8256], ["N", 0.7951, 0.0085, 0.616], ["O", 0.9641, 0.9434, 0.2499], ["Ti", 0.2057, 0.9099, 0.5169], ["Y", 0.2407, 0.2565, 0.365], ["Ti", 0.6694, 0.9295, 0.7727], ["Ti", 0.7428, 0.6485, 0.8276], ["O", 0.8249, 0.5175, 0.323], ["O", 0.6535, 0.021, 0.7018], ["N", 0.3155, 0.3461, 0.461], ["O", 0.2797, 0.423, 0.3085], ["O", 0.5561, 0.6562, 0.4787], ["Ti", 0.8619, 0.132, 0.6785], ["N", 0.746, 0.6086, 0.5487], ["Ti", 0.6229, 0.4237, 0.3484], ["O", 0.5453, 0.8612, 0.5626], ["N", 0.7948, 0.8924, 0.4439], ["Y", 0.8485, 0.6894, 0.264], ["Y", 0.4519, 0.2503, 0.6], ["O", 0.9821, 0.0439, 0.5418], ["O", 0.5512, 0.0082, 0.4233], ["N", 0.748, 0.0821, 0.8205], ["O", 0.0194, 0.8266, 0.4989], ["Ti", 0.3389, 0.7931, 0.5851], ["Y", 0.3787, 0.7618, 0.4214], ["Y", 0.1108, 0.4067, 0.8393], ["O", 0.8562, 0.9879, 0.7326], ["N", 0.5552, 0.5224, 0.8288], ["O", 0.9268, 0.5781, 0.636], ["O", 0.7943, 0.1541, 0.5086], ["O", 0.3054, 0.9177, 0.7647], ["O", 0.4768, 0.7965, 0.7682], ["Y", 0.5445, 0.4017, 0.7461], ["Y", 0.9462, 0.5271, 0.7264], ["O", 0.2979, 0.5661, 0.8], ["O", 0.7773, 0.5916, 0.7557], ["Y", 0.782, 0.0915, 0.4153], ["O", 0.6866, 0.5474, 0.411], ["Y", 0.1112, 0.0036, 0.6231], ["Ti", 0.1388, 0.9067, 0.777], ["Ti", 0.2456, 0.7989, 0.2835], ["O", 0.2778, 0.5834, 0.4812], ["O", 0.2654, 0.0499, 0.4372], ["O", 0.206, 0.9017, 0.8687], ["N", 0.6069, 0.717, 0.6537], ["Ti", 0.752, 0.2394, 0.7891], ["O", 0.6454, 0.2587, 0.3257], ["O", 0.0238, 0.2147, 0.4254], ["Y", 0.7497, 0.4585, 0.4827], ["O", 0.072, 0.2572, 0.7697], ["N", 0.5514, 0.2659, 0.5081], ["O", 0.6795, 0.7576, 0.242], ["O", 0.1732, 0.0929, 0.7803], ["O", 0.9047, 0.8172, 0.6129], ["N", 0.7042, 0.7938, 0.8065], ["O", 0.8471, 0.3459, 0.4107], ["O", 0.8042, 0.0544, 0.327], ["O", 0.5795, 0.2232, 0.7652], ["N", 0.6058, 0.4345, 0.6544], ["Y", 0.8196, 0.7803, 0.7023], ["O", 0.0713, 0.7563, 0.2665], ["N", 0.8977, 0.4097, 0.8222], ["Ti", 0.3881, 0.2259, 0.4691], ["O", 0.3493, 0.8681, 0.503], ["O", 0.4653, 0.285, 0.3901], ["O", 0.3069, 0.1458, 0.3056], ["O", 0.0755, 0.219, 0.8854], ["O", 0.1609, 0.5487, 0.3795], ["O", 0.9577, 0.5338, 0.5234], ["O", 0.0667, 0.6923, 0.7956], ["Y", 0.4543, 0.0435, 0.7003], ["O", 0.1272, 0.5322, 0.6928], ["Y", 0.9568, 0.0557, 0.8205], ["O", 0.3443, 0.4001, 0.7189], ["O", 0.0659, 0.1616, 0.6637], ["Y", 0.0373, 0.0218, 0.4538], ["Ti", 0.8948, 0.9609, 0.3206], ["Y", 0.4354, 0.0747, 0.3563], ["O", 0.9078, 0.2718, 0.6229], ["Ti", 0.1899, 0.2264, 0.7243], ["Ti", 0.9269, 0.1736, 0.5604], ["Y", 0.0608, 0.4169, 0.4566], ["O", 0.2607, 0.0947, 0.5442], ["O", 0.837, 0.6155, 0.8872], ["Ti", 0.1605, 0.4947, 0.3077], ["Ti", 0.6743, 0.7214, 0.4104], ["O", 0.58, 0.5012, 0.294], ["Y", 0.5675, 0.0668, 0.5208], ["O", 0.8051, 0.7736, 0.3414], ["O", 0.4083, 0.8324, 0.6599], ["N", 0.1733, 0.8178, 0.586], ["Y", 0.7628, 0.835, 0.5403], ["O", 0.3114, 0.1418, 0.6753], ["Ti", 0.8377, 0.3628, 0.333], ["Y", 0.3442, 0.6125, 0.7013], ["O", 0.9735, 0.3729, 0.2874], ["Ti", 0.9351, 0.6773, 0.5732], ["Ti", 0.3846, 0.5068, 0.5039], ["Ti", 0.607, 0.8858, 0.6384], ["Ti", 0.9707, 0.5807, 0.8589], ["Ti", 0.6027, 0.5611, 0.6092], ["O", 0.9689, 0.8606, 0.8305], ["O", 0.2909, 0.8434, 0.3586], ["Y", 0.301, 0.7745, 0.8374], ["O", 0.4301, 0.448, 0.5729], ["O", 0.0543, 0.0418, 0.3595], ["O", 0.0807, 0.3411, 0.541], ["O", 0.1275, 0.5907, 0.8884], ["O", 0.5012, 0.0815, 0.6072], ["Y", 0.4767, 0.6307, 0.283], ["Y", 0.0593, 0.4874, 0.6017], ["O", 0.2891, 0.6156, 0.5957], ["O", 0.8418, 0.2818, 0.7218], ["O", 0.0501, 0.8664, 0.7096], ["N", 0.282, 0.6547, 0.2682], ["N", 0.4689, 0.746, 0.8864], ["O", 0.4075, 0.9763, 0.2651], ["H", 0.4286, 0.0339, 0.2318], ["H", 0.2357, 0.0822, 0.2798], ["H", 0.9456, 0.9808, 0.2162], ["H", 0.6938, 0.825, 0.2133], ["H", 0.0197, 0.8537, 0.8632], ["H", 0.2562, 0.9908, 0.8876], ["H", 0.0716, 0.2062, 0.9259], ["H", 0.5412, 0.8164, 0.9135]]}, "structure_after_r2scan": {"lattice_angstrom": [[11.0, 0.0, 0.0], [-5.5, 9.526, 0.0], [0.0, 0.0, 23.665]], "sites_fractional": [["Mo", 0.1459, 0.5974, 0.0695], ["S", 0.8123, 0.2641, 0.003], ["S", 0.8119, 0.2646, 0.1357], ["Mo", 0.3122, 0.9302, 0.0689], ["S", 0.9793, 0.5964, 0.0034], ["S", 0.9788, 0.5967, 0.1354], ["Mo", 0.1466, 0.0968, 0.0696], ["S", 0.8114, 0.7631, 0.0035], ["S", 0.8146, 0.7597, 0.1348], ["Mo", 0.3111, 0.4293, 0.0691], ["S", 0.9766, 0.0943, 0.0056], ["S", 0.9797, 0.0985, 0.1351], ["Mo", 0.4775, 0.7626, 0.0696], ["S", 0.145, 0.4307, 0.0032], ["S", 0.1456, 0.4309, 0.1357], ["Mo", 0.479, 0.2646, 0.0692], ["S", 0.146, 0.931, 0.0028], ["S", 0.1466, 0.9302, 0.1353], ["Mo", 0.6444, 0.5956, 0.0696], ["S", 0.3121, 0.2631, 0.0029], ["S", 0.3124, 0.2637, 0.1355], ["Mo", 0.811, 0.928, 0.0707], ["S", 0.4782, 0.5963, 0.0033], ["S", 0.4757, 0.5942, 0.1354], ["Mo", 0.6463, 0.0981, 0.0693], ["S", 0.3121, 0.7632, 0.003], ["S", 0.3115, 0.7643, 0.1353], ["Mo", 0.8118, 0.4303, 0.0693], ["S", 0.4797, 0.0978, 0.003], ["S", 0.4789, 0.0979, 0.1346], ["Mo", 0.9804, 0.7636, 0.0687], ["S", 0.6454, 0.4308, 0.0029], ["S", 0.6456, 0.4302, 0.1359], ["Mo", 0.9782, 0.2649, 0.0697], ["S", 0.6462, 0.9299, 0.0045], ["S", 0.6439, 0.9309, 0.1354], ["O", 0.5231, 0.7331, 0.3708], ["Ti", 0.5015, 0.6701, 0.8251], ["N", 0.8035, 0.0287, 0.6161], ["O", 0.9463, 0.9452, 0.251], ["Ti", 0.2111, 0.9231, 0.5195], ["Y", 0.2349, 0.2721, 0.3685], ["Ti", 0.6783, 0.9411, 0.7722], ["Ti", 0.7498, 0.658, 0.8286], ["O", 0.8225, 0.5318, 0.3257], ["O", 0.6619, 0.0345, 0.7024], ["N", 0.3214, 0.3675, 0.4632], ["O", 0.2747, 0.4353, 0.3093], ["O", 0.5508, 0.671, 0.4818], ["Ti", 0.8731, 0.15, 0.6787], ["N", 0.7496, 0.6254, 0.5489], ["Ti", 0.6209, 0.4373, 0.3493], ["O", 0.5567, 0.8808, 0.5622], ["N", 0.7943, 0.906, 0.4445], ["Y", 0.8368, 0.6987, 0.2661], ["Y", 0.4581, 0.2664, 0.6006], ["O", 0.9869, 0.0597, 0.5414], ["O", 0.5527, 0.0245, 0.4226], ["N", 0.7556, 0.093, 0.8203], ["O", 0.0254, 0.8395, 0.5002], ["Ti", 0.3503, 0.8057, 0.5833], ["Y", 0.3766, 0.778, 0.4212], ["Y", 0.122, 0.4184, 0.8429], ["O", 0.8618, 0.9969, 0.7324], ["N", 0.5612, 0.5334, 0.8302], ["O", 0.9316, 0.5908, 0.6361], ["O", 0.8025, 0.174, 0.5085], ["O", 0.314, 0.9307, 0.7641], ["O", 0.4845, 0.8065, 0.7682], ["Y", 0.5524, 0.4129, 0.7464], ["Y", 0.9568, 0.5387, 0.7254], ["O", 0.3034, 0.5789, 0.7997], ["O", 0.7846, 0.601, 0.7572], ["Y", 0.7839, 0.1084, 0.4152], ["O", 0.6825, 0.5619, 0.412], ["Y", 0.1181, 0.0191, 0.6257], ["Ti", 0.1463, 0.9174, 0.7775], ["Ti", 0.2359, 0.81, 0.2863], ["O", 0.2723, 0.5996, 0.4788], ["O", 0.2683, 0.0682, 0.439], ["O", 0.2168, 0.9139, 0.8684], ["N", 0.6153, 0.7343, 0.6538], ["Ti", 0.7606, 0.2521, 0.7897], ["O", 0.6404, 0.2722, 0.3248], ["O", 0.0289, 0.2299, 0.4236], ["Y", 0.7512, 0.4765, 0.4834], ["O", 0.0811, 0.2714, 0.7723], ["N", 0.5545, 0.2818, 0.5086], ["O", 0.6622, 0.7507, 0.2343], ["O", 0.1805, 0.1045, 0.7811], ["O", 0.9133, 0.8329, 0.6131], ["N", 0.7112, 0.8036, 0.8076], ["O", 0.8433, 0.3541, 0.4095], ["O", 0.8075, 0.0727, 0.3272], ["O", 0.5893, 0.237, 0.765], ["N", 0.6128, 0.4519, 0.655], ["Y", 0.8259, 0.7885, 0.7023], ["O", 0.0615, 0.7619, 0.2664], ["N", 0.9084, 0.4211, 0.8235], ["Ti", 0.393, 0.2456, 0.4694], ["O", 0.3575, 0.886, 0.5037], ["O", 0.4629, 0.3, 0.3908], ["O", 0.3024, 0.1619, 0.3075], ["O", 0.0791, 0.2248, 0.8871], ["O", 0.1508, 0.5606, 0.3775], ["O", 0.9584, 0.5452, 0.5225], ["O", 0.0771, 0.7031, 0.7947], ["Y", 0.4632, 0.0574, 0.7001], ["O", 0.1394, 0.5513, 0.6897], ["Y", 0.9638, 0.0664, 0.8197], ["O", 0.3539, 0.4158, 0.7209], ["O", 0.0742, 0.1752, 0.6666], ["Y", 0.0377, 0.0293, 0.4543], ["Ti", 0.8926, 0.9732, 0.3236], ["Y", 0.4306, 0.0892, 0.3579], ["O", 0.9283, 0.293, 0.6239], ["Ti", 0.1995, 0.2411, 0.7266], ["Ti", 0.9355, 0.1922, 0.56], ["Y", 0.0566, 0.4314, 0.4558], ["O", 0.2641, 0.1036, 0.5485], ["O", 0.8482, 0.6277, 0.8879], ["Ti", 0.1549, 0.5062, 0.3069], ["Ti", 0.6669, 0.7326, 0.4139], ["O", 0.5785, 0.5133, 0.2937], ["Y", 0.5741, 0.084, 0.5209], ["O", 0.7916, 0.7845, 0.3408], ["O", 0.4169, 0.8448, 0.6588], ["N", 0.1787, 0.8202, 0.5863], ["Y", 0.7676, 0.8526, 0.5422], ["O", 0.3214, 0.1572, 0.6768], ["Ti", 0.8333, 0.3744, 0.3324], ["Y", 0.354, 0.6257, 0.7015], ["O", 0.968, 0.3872, 0.2849], ["Ti", 0.9395, 0.692, 0.5739], ["Ti", 0.3756, 0.5227, 0.5083], ["Ti", 0.616, 0.9032, 0.6389], ["Ti", 0.9816, 0.5937, 0.8583], ["Ti", 0.6051, 0.5746, 0.6093], ["O", 0.9764, 0.8707, 0.8307], ["O", 0.2814, 0.8577, 0.3609], ["Y", 0.3093, 0.7848, 0.8349], ["O", 0.4324, 0.4596, 0.5747], ["O", 0.0546, 0.0499, 0.3605], ["O", 0.0903, 0.3601, 0.5389], ["O", 0.1372, 0.6037, 0.8894], ["O", 0.512, 0.0999, 0.6081], ["Y", 0.4725, 0.6417, 0.2865], ["Y", 0.0717, 0.5095, 0.599], ["O", 0.3045, 0.6272, 0.5908], ["O", 0.8518, 0.2966, 0.7224], ["O", 0.0559, 0.8784, 0.7104], ["N", 0.2799, 0.67, 0.2694], ["N", 0.4714, 0.7517, 0.887], ["O", 0.3966, 0.9868, 0.2663], ["H", 0.4128, 0.0506, 0.2356], ["H", 0.226, 0.0924, 0.285], ["H", 0.9517, 0.9983, 0.2175], ["H", 0.6931, 0.8415, 0.2179], ["H", 0.022, 0.8626, 0.8647], ["H", 0.2666, 0.0072, 0.8839], ["H", 0.0644, 0.2021, 0.9266], ["H", 0.5381, 0.8068, 0.9191]]}, "definitions": "The barrier for holes is the channel's valence edge less the insulator's, and that for electrons is the insulator's conduction edge less the channel's. By our own rule, the glass's valence edge passes over one filled level for every 20 anions, which in oxides usually puts it 0.2 to 0.7 eV under the highest, and with nitrogen can put it further. Its conduction edge passes over up to as many empty levels that are spread over fewer than ten atoms.", "run_times": ["r²SCAN and HSE06 on the channel in our DFT code, 2 runs (3 to 12 atoms): 8 to 30 s each on 16 vCPUs (AMD EPYC, Intel Xeon).", "melt, quench and vibrations of the glass with PET-MAD, 6 runs (104 atoms): 1,486 to 3,245 s each on 4 vCPUs (AMD EPYC).", "r²SCAN relaxation of the glass in our DFT code, 6 runs (104 atoms): 222 to 560 s each on 16 vCPUs (AMD EPYC).", "levels of the glass in our DFT code, once with HSE06 and twice with dielectric-dependent PBE0, 6 runs (104 atoms): 264 to 636 s each on 16 vCPUs (AMD EPYC, Intel Xeon).", "melt and quench of the film with PET-MAD, 16 runs (126 atoms): 1,068 to 2,293 s each on 4 vCPUs (AMD EPYC, Intel Xeon).", "relaxation of the sheet on the film with PET-MAD and D3, 16 runs (162 atoms): 354 to 714 s each on 4 vCPUs (AMD EPYC, Intel Xeon).", "r²SCAN+rVV10 relaxation of the stack in our DFT code, 16 runs (162 atoms): 73 to 143 s each on 16 vCPUs (AMD EPYC, Intel Xeon)."]}